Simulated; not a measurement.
{"formula": "BaPdCl6", "space_group": "C2/c", "property": "band gap", "method": {"name": "HSE06, without phonons or spin–orbit coupling, but for the values that name the coupling", "program": "dft", "known_error": "We have no test on such crystals, and in our tests on nine compounds of Pd, Pt or Ir without moments, none an oxide, fluoride or chloride, HSE06 missed the measured gap by 0.3 eV on average, either way."}, "notes": ["HSE06's band edges were sought on its k-mesh, at points where the ground state's bands lie at or near their edges, and where its own levels pointed to a narrower gap. So a place that symmetry doesn't fix is usually taken from those bands, and is only rough.", "Coordinates of k are in the reciprocal axes of the conventional cell."], "caution": "The crystal's structure or ground state is in some doubt; see the notes after the results.", "structure": {"cell": {"a": 9.54, "b": 8.677, "c": 10.268, "beta": 90.91}, "sites": [["Ba", "4e", 0, 0.5274, 0.25], ["Pd", "4c", 0.25, 0.25, 0], ["Cl", "8f", 0.0162, 0.1958, 0.9501], ["Cl", "8f", 0.1987, 0.4878, 0.5028], ["Cl", "8f", 0.2043, 0.2288, 0.222]], "relaxed_in": "r²SCAN+rVV10", "starting_structure": "a guess, made by putting other elements into another crystal's structure, and relaxing or resizing it with learned potentials"}, "values": {"band_gap_eV": 2.33, "gap_type": "indirect", "valence_top_at": "near k = (0.61, 0.28, 0.44)", "conduction_bottom_at": "zone-boundary point k = (1, 0, 0)", "least_direct_gap_eV": 2.46, "least_direct_gap_at": "Γ", "band_gap_with_spin_orbit_eV": 2.33}, "ground_state": {"method": "r²SCAN+rVV10", "program": "dft", "energy_above_hull_meV_per_atom": 0, "band_gap_eV": 1.44, "magnetic_order": "none"}, "notes_on_the_results": {"notes": ["Spin–orbit coupling doesn't change the gap in r²SCAN on this structure, and so is taken not to change HSE06's.", "The remaining notes are on the crystal's structure and ground state.", "Learned potentials relaxed some other structures of this formula and put them higher, and DFT didn't calculate them, so one may still be lower."]}, "run_times": {"this_property": ["HSE06 single point with band energies (16 atoms, 45 k-points, bands at 7 k-points): 20 s on 32 vCPUs (AMD EPYC).", "r²SCAN single point (16 atoms, 24 k-points): 15 s on 4 vCPUs (Intel Xeon).", "r²SCAN single point (16 atoms, 100 k-points): 12 s on 16 vCPUs (Intel Xeon).", "r²SCAN single point with band energies, 2 runs (16 atoms, 24 k-points): 11 s (bands at 44 k-points) and 12 s (bands at 32 k-points) on 16 vCPUs (Intel Xeon).", "r²SCAN single point with band energies (16 atoms, 24 k-points, bands at 17 k-points): 19 s on 4 vCPUs (Intel Xeon).", "r²SCAN+SOC single point with band energies (16 atoms, 24 k-points, with a search for the band edges over many further k-points): 41 s on 16 vCPUs (Intel Xeon).", "Together these used 33 vCPU-minutes.", "Of these, the runs added for a study of the band edges with spin–orbit coupling (methods run: r²SCAN, r²SCAN+SOC) used 23 vCPU-minutes.", "A calculation may also rest on runs that weren't added for it."]}}